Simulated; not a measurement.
{"formula": "Ni2MnAl", "space_group": "Fm-3m", "property": "Raman spectrum", "method": {"name": "harmonic modes at Γ, from force constants by displacements in r²SCAN", "program": "The DFT code, with our own scripts for the modes and their symmetries", "known_error": "In our tests on 8 metals, half of 23 measured Raman lines were met within 2.1%, but three were 13 to 15% off."}, "notes": ["The lines' areas aren't calculated.", "Scattering by magnons is left out.", "The k-points can move a metal's low modes far: in our tests a denser mesh raised one by half in one metal, and made a large imaginary one real in another.", "The remaining notes are on the crystal's structure and ground state.", "r²SCAN can give a metal moments that are too large, or that the real one lacks, and can choose the wrong order."], "caution": "Some of these results are doubtful; see the notes after them.", "structure": {"cell": {"a": 5.766}, "sites": [["Ni", "8c", 0.25, 0.25, 0.25], ["Mn", "4a", 0, 0, 0], ["Al", "4b", 0.5, 0.5, 0.5]], "relaxed_in": "r²SCAN", "starting_structure": "a calculated one from the Materials Project"}, "values": {"lines_allowed_by_symmetry": 1, "strongest_line_cm-1": 192, "strongest_line_percent_of_area": null, "strongest_line_efficiency_1e-9_per_cm_per_sr": null, "total_efficiency_1e-9_per_cm_per_sr": null, "lines": [{"frequency_cm-1": 192, "symmetry": "T2g", "kinetic_energy_and_motion": "Ni 100%"}], "optical_modes_by_where_symmetry_allows_them": {"Raman": "T2g", "infrared": "2T1u"}}, "ground_state": {"method": "r²SCAN", "program": "dft", "energy_above_hull_meV_per_atom": 0, "magnetic_order": "ferromagnetic"}, "notes_on_the_results": {"notes": ["In r²SCAN the crystal has no gap, so any laser would be in resonance.", "A separate calculation of its harmonic spectrum, by frozen waves, found no imaginary mode at its own wavevectors."]}, "run_times": {"this_property": ["r²SCAN finite-difference Γ-point phonons with their ground state (4 atoms, 16×16×16 k-mesh, spin-polarised): 92 s on 16 vCPUs (AMD EPYC)."]}}